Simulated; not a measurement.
{"formula": "ZnGeP2", "space_group": "I-42d", "property": "point defect", "of": {"defect": "O on P's site"}, "method": {"name": "HSE06 supercell at one k-point, with the atoms held where r²SCAN left them after a search in PBEsol, and corrected for its size", "program": "VASP 6.6.1, with our DFT code for the band gap and the permittivities, and pydefect 0.10.1 for the correction", "known_error": "Twenty donors' levels were 0.13 eV from measured ones on average, but the eight deeper than 0.1 eV were 0.3 off and the worst 1.2."}, "notes": ["Charges from +1 to −1 were calculated, in a supercell of 48 atoms whose images lie 10.1 Å apart. There, at one mean-value k-point, away from Γ, VASP relaxed nine defect structures with PBEsol, and then, with r²SCAN, the best at each charge that the defect held. A relaxation stops, often at its first step in the second functional, once it is predicted to gain under 4 meV more in the first or 8 meV in the second, and that gain is counted. One that runs out of steps may have up to 50 meV left. The size correction (after Kumagai and Oba) uses a static permittivity of 12.1 to 12.4 by axis.", "Only the nearest neighbours are listed, so longer bonds may be left out.", "The remaining notes are on the crystal's structure and ground state.", "The gap in r²SCAN is typically 20 to 30% too narrow, by our tests."], "caution": "Some of these results are doubtful; see the notes after them.", "structure": {"cell": {"a": 5.447, "c": 10.73}, "sites": [["Zn", "4a", 0, 0, 0], ["Ge", "4b", 0, 0, 0.5], ["P", "8d", 0.2542, 0.25, 0.125]], "relaxed_in": "r²SCAN", "starting_structure": "a measured one from the Crystallography Open Database"}, "values": {"host_band_gap_eV": 1.89, "stable_charges": [1, 0, -1], "transition_levels": [{"charges": "+1/0", "above_valence_band_eV": 0.92, "below_conduction_band_eV": 0.97}, {"charges": "0/-1", "above_valence_band_eV": 0.95, "below_conduction_band_eV": 0.94}]}, "ground_state": {"method": "r²SCAN", "program": "our DFT code", "energy_above_hull_meV_per_atom": 0, "magnetic_order": "none"}, "notes_on_the_results": {"notes": ["VASP then ran HSE06 on four of the defect's structures and on the perfect cell, with the atoms held. Those are the states that were stable in r²SCAN or might become so, and the hybrid hasn't tested any other charge. The valence-band top is the perfect cell's highest level, moved by r²SCAN's step from its k-point to the true top, and the gap of 1.9 eV is HSE06's by our DFT code.", "As the Fermi level rises through the gap, the defect's charge goes from +1 to 0, then −1. (+1/0) lies 0.92 eV above the valence-band top and 0.97 eV below the conduction-band bottom. (0/−1) lies 0.95 eV above the valence-band top and 0.94 eV below the conduction-band bottom.", "Counting from the valence-band top, the study from r²SCAN's energies, in the same gap, has (+1/0) at 0.78 eV; (0/−1) at 0.93 eV.", "At a charge of +1, it has 2 Ge at 1.90 Å, where P had 2 Ge at 2.33 Å and 2 Zn at 2.36 Å, and lies 0.5 Å off the site. At a charge of 0, with one unpaired electron and 48% of the atoms' spin on one Ge, it has 1 Ge at 1.86 Å and 2 Zn at 2.08 Å, where P had 2 Ge at 2.33 Å and 2 Zn at 2.36 Å, and lies 0.5 Å off the site. At a charge of −1, it has 1 Ge at 1.83 Å and 2 Zn at 2.06 Å, where P had 2 Ge at 2.33 Å and 2 Zn at 2.36 Å, and lies 0.8 Å off the site.", "The charge 0 is stable by only 0.01 eV, which is within this method's error, so it may not be stable at all.", "The remaining notes are on the crystal's structure and ground state.", "Learned potentials relaxed some other structures of this formula and put them higher, and DFT didn't calculate them, so one may still be lower."]}, "run_times": {"this_property": ["Our DFT code, r²SCAN single point (8 atoms, 75 k-points): 3 s on 4 vCPUs (AMD EPYC).", "Our DFT code, HSE06 single point with band energies (8 atoms, 5×5×5 k-mesh, bands at 3 k-points): 34 s on 16 vCPUs (AMD EPYC).", "Our DFT code, r²SCAN single point with band energies (8 atoms, 147 k-points, bands at 4 k-points): 4 s on 4 vCPUs (AMD EPYC).", "Our DFT code, r²SCAN DFPT Γ-point phonons, permittivity and Born charges with their ground state (8 atoms, 5×5×5 k-mesh, 6×6×6 k-mesh for the field's response in a reduced basis): 2.2 min on 16 vCPUs (Intel Xeon).", "pydefect, finite-size charge corrections, 16 runs: 2 to 3 s each on 4 vCPUs, summing to 33 s.", "Its runs, timed or not, include those on the perfect crystal, and the semilocal search for the defect's structures."]}}